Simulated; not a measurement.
{"title": "On bare α-MoO₃(010), TiF₄ hands one F to one Mo atom, while the rest of it bonds to an O atom", "sort": "barrier of a ligand's transfer to an oxide", "process": "A model of a step in thermal atomic layer etching. Materials and reagents are varied systematically, so this pair needn't be a known or workable etch.", "equation": "O* + TiF₄ → O–TiF₃* + F*", "notation": "A star marks what is bound to the surface. Each gas is the one written molecule, though some would condense or form dimers, as those of Al and Ga do strongly.", "surface": "bare α-MoO₃(010). The reacting atom is one of the top Mo atoms, chosen for its low coordination. It starts with 6 O as neighbours. Only paths that hand the ligand to that atom were searched.", "series": [{"series": "On oxides, TiF₄ hands one F to a metal atom, while the rest of it bonds to an O atom", "what_changes": "the surface", "here": "bare α-MoO₃(010)"}, {"series": "On bare α-MoO₃(010), a reagent hands one F to one Mo atom, while the rest of it bonds to an O atom", "what_changes": "the reagent", "here": "TiF₄"}, {"series": "On bare α-MoO₃(010), MF₄ hands one F to one Mo atom, while the rest of it bonds to an O atom", "what_changes": "the central atom M", "here": "Ti"}], "method": {"slab": "The slab was cut from the bulk crystal, with one double layer of octahedra, of which the lower Mo and two in three of their O are held. For this record DFT relaxed all but the 27 held atoms of the slab's 72 (Mo₁₈O₅₄), in a periodic cell of 11.04 by 11.71 Å at 90° (1.29 nm²) that is 22.5 Å high.", "dft": "Plane-wave PAW DFT, with a cutoff of 570 eV (around which the plane waves fade out), the Γ point alone, Gaussian smearing of 0.02 eV and a dipole correction. Each gas is one molecule in a box, at the same cutoff. Structures were converged on r²SCAN+rVV10's own forces, to 0.03 eV/Å unless a doubt says otherwise, by our optimiser, in which a learned potential only chooses the next point. Each energy is then a single point with a search for lower electronic states, magnetic ones included. The values in HSE06-D3(BJ), rev-vdW-DF2, RPBE and ωB97M-V are such single points on r²SCAN+rVV10's structures, and not those methods' own minima or saddles. RPBE has no dispersion term, so can put a state that dispersion binds, as it does a large adsorbed molecule, far too high.", "search": "Paths were searched with the potential PET-MAD (PET-MAD-S 1.6, learned from r²SCAN without spin), with D3(BJ) added. From 32 choices of reacting atoms it relaxed 224 poses with the bonds half made, tried to climb from 32 of them to saddles, and drove the bonds from 20 other starts, and found 9 paths, repeats included. The choices were of these sorts: Ti goes to a terminal O of the same Mo atom; Ti goes to a bridging O of the same Mo atom; Ti goes to a terminal O that isn't bonded to that Mo atom; Ti goes to a bridging O that isn't bonded to that Mo atom. 2 of the lowest paths were then tried in DFT. The record gives one that runs downhill from the gas if there is one, and otherwise the lowest, preferring those without side reactions. Each saddle has a negative curvature in DFT, and was followed down on both sides. A lower path, or another reaction altogether, may exist. Any barrier between the gas and the path's start wasn't searched for in DFT.", "zero_point_terms": "They are harmonic, from the vibrations of 12 atoms at and around the reacting bonds, with all the others held.", "warnings": "The optimiser's points go through the program's interface for dynamics, which can warn of a trajectory's energy whenever the search jumps to an unrelated structure. A real change of electronic state at a given structure shows against its single point, and is then listed as a doubt."}, "known_errors": ["This sort of step hasn't been checked against measurements on surfaces.", "A search with twice the effort and another seed led DFT to a highest saddle or a product over 0.1 eV lower in 8 of 28 repeated cases (by up to 1.19 eV), and to another sort of outcome in 3. On bare oxides alone, it found a lower one in 4 of 7. A finer k-mesh changed 14 cases' energies by 0.003 eV on average (0.4% of their mean size), and by at most 0.01.", "Molecules and crystals passed our check of the changes between like cases, against measured or tabulated enthalpies, which include the vibrations that these energies lack. r²SCAN+rVV10's mean errors, with their shares of the enthalpies' mean size, were 0.17 eV (5%) for 19 sublimations of halides, 0.10 eV (9%) for 13 gaseous dimers and adducts, 0.31 eV (33%) for 9 gas reactions that each exchange two to four F for Cl (half of it from InF₃ alone) and 0.33 eV (35%) for 4 reactions that form gaseous acetylacetonates. In the first two groups its values mostly lie above the enthalpies. On r²SCAN+rVV10's structures the four shares were 4, 8, 50 and 52% in HSE06-D3(BJ); 11, 10, 39 and 46% in rev-vdW-DF2; 43, 42, 41 and 53% in RPBE; 4, 5, 35 and 24% in ωB97M-V.", "Energies are electronic ones, extrapolated to no smearing, with no zero-point, thermal or entropy terms and no spin–orbit coupling. They hold for this slab and coverage, and the slab's size wasn't varied for this case.", "Products in which the halogen has also taken the site of one of the surface's O weren't sought, so the series leave out the few that turned up. "], "doubts": ["The face's indices are those of the setting Pbnm. The slab is one sheet, which is too thin for a step that removes Mo.", "Some of these results are doubtful; see the notes after them."], "reacting_bonds": {"site_and_mechanism": "Ti goes to a terminal O of the same Mo atom", "bonds_to_form": ["F77–Mo55", "Ti73–O64"], "bonds_to_break": ["Ti73–F77"], "bonds_free_to_break_or_stay": ["O64–Mo55"]}, "outcome": "One saddle was found on the path.", "values": [{"quantity": "barrier", "definition": "The energy of the saddle less that of intermediate 1.", "eV": {"r²SCAN+rVV10": 0.93, "HSE06-D3(BJ)": 1.03, "rev-vdW-DF2": 0.89, "RPBE": 1.03, "ωB97M-V": 1.12}, "agreement": "The slab's 4 methods with dispersion span 0.23 eV, or 25% of r²SCAN+rVV10's value.", "zero_point_term_to_add_eV": {"r²SCAN+rVV10": 0.01}}, {"quantity": "saddle's energy from the gas", "definition": "The energy of the saddle less that of the reactants apart. It's negative where the saddle lies below the gas's level.", "eV": {"r²SCAN+rVV10": 0.39, "HSE06-D3(BJ)": 0.62, "rev-vdW-DF2": 0.62, "RPBE": 1.49, "ωB97M-V": 0.65}, "agreement": "The slab's 4 methods with dispersion agree on the sign, and span 0.26 eV, or 67% of r²SCAN+rVV10's value. RPBE, without dispersion, has the same sign as r²SCAN+rVV10.", "zero_point_term_to_add_eV": {"r²SCAN+rVV10": 0.03}}, {"quantity": "reverse barrier", "definition": "The energy of the saddle less that of the path's end.", "eV": {"r²SCAN+rVV10": 0.09, "HSE06-D3(BJ)": 0.04, "rev-vdW-DF2": 0.07, "RPBE": 0.03, "ωB97M-V": 0.0}, "agreement": "The slab's 4 methods with dispersion span 0.09 eV.", "zero_point_term_to_add_eV": {"r²SCAN+rVV10": 0.0}}, {"quantity": "largest rise", "definition": "Each method's own largest rise from one state to a later one, between the reactants and the products, among the states that it calculated. In r²SCAN+rVV10 it's from intermediate 1 to the saddle.", "eV": {"r²SCAN+rVV10": 0.93, "HSE06-D3(BJ)": 1.03, "rev-vdW-DF2": 0.89, "RPBE": 1.49, "ωB97M-V": 1.12}, "agreement": "The slab's 4 methods with dispersion span 0.23 eV, or 25% of r²SCAN+rVV10's value.", "zero_point_term_to_add_eV": {"r²SCAN+rVV10": 0.01}}, {"quantity": "adsorption energy", "definition": "The energy of intermediate 1 less that of the reactants apart. It's negative where the gas binds, before it reacts. Only places near the reacting sites were searched.", "eV": {"r²SCAN+rVV10": -0.54, "HSE06-D3(BJ)": -0.41, "rev-vdW-DF2": -0.27, "RPBE": 0.46, "ωB97M-V": -0.47}, "agreement": "The slab's 4 methods with dispersion agree on the sign, and span 0.27 eV, or 50% of r²SCAN+rVV10's value. RPBE, without dispersion, has the opposite sign to r²SCAN+rVV10.", "zero_point_term_to_add_eV": {"r²SCAN+rVV10": 0.03}}, {"quantity": "reaction energy", "definition": "The energy of the path's end less that of the reactants apart. It's negative where the step releases energy. The product is the minimum in which this path ends, and may not be the lowest.", "eV": {"r²SCAN+rVV10": 0.3, "HSE06-D3(BJ)": 0.58, "rev-vdW-DF2": 0.55, "RPBE": 1.47, "ωB97M-V": 0.65}, "agreement": "The slab's 4 methods with dispersion agree on the sign, and span 0.35 eV, or 117% of r²SCAN+rVV10's value. RPBE, without dispersion, has the same sign as r²SCAN+rVV10.", "zero_point_term_to_add_eV": {"r²SCAN+rVV10": 0.03}}], "rate_constants": {"about": "log₁₀ of rates in s⁻¹ over one saddle at one site, by harmonic transition-state theory. Each takes its method's energies, and r²SCAN+rVV10's quantum vibrations of the atoms that the zero-point terms cover, with those under 50 cm⁻¹ raised to that. The spread is that of the methods with dispersion. It isn't the whole error, since tunnelling, other paths, anharmonic motion and the other atoms' entropy are left out. None is given where a barrier is too low for the theory, or from a molecule that the method binds by under 3kT. They haven't been checked against measurements, and aren't rates of growth or etching.", "tables": [{"of": "From the gas over the saddle. It's for a free site and an ideal gas at 1 Torr, and holds while adsorbed molecules mostly desorb again. None is given where they would mostly fill the site.", "rates": [{"celsius": 150, "log10_per_second": {"r²SCAN+rVV10": -4.5, "HSE06-D3(BJ)": -7.2, "rev-vdW-DF2": -7.2, "RPBE": -17.6, "ωB97M-V": -7.6}, "spread_in_decades": 3.1}, {"celsius": 250, "log10_per_second": {"r²SCAN+rVV10": -3.4, "HSE06-D3(BJ)": -5.6, "rev-vdW-DF2": -5.6, "RPBE": -14.0, "ωB97M-V": -5.9}, "spread_in_decades": 2.5}, {"celsius": 350, "log10_per_second": {"r²SCAN+rVV10": -2.6, "HSE06-D3(BJ)": -4.5, "rev-vdW-DF2": -4.5, "RPBE": -11.6, "ωB97M-V": -4.8}, "spread_in_decades": 2.2}]}, {"of": "From intermediate 1 over the saddle. The molecule can desorb instead, so this doesn't rank gases by how readily they react.", "rates": [{"celsius": 150, "log10_per_second": {"r²SCAN+rVV10": 1.0, "HSE06-D3(BJ)": -0.2, "rev-vdW-DF2": 1.5, "RPBE": null, "ωB97M-V": -1.2}, "spread_in_decades": 2.7}, {"celsius": 250, "log10_per_second": {"r²SCAN+rVV10": 3.1, "HSE06-D3(BJ)": 2.2, "rev-vdW-DF2": 3.5, "RPBE": null, "ωB97M-V": 1.3}, "spread_in_decades": 2.2}, {"celsius": 350, "log10_per_second": {"r²SCAN+rVV10": 4.6, "HSE06-D3(BJ)": 3.8, "rev-vdW-DF2": 4.9, "RPBE": null, "ωB97M-V": 3.1}, "spread_in_decades": 1.8}]}, {"of": "Backwards from the path's end over the saddle.", "rates": [{"celsius": 150, "log10_per_second": {"r²SCAN+rVV10": 11.3, "HSE06-D3(BJ)": 11.9, "rev-vdW-DF2": 11.5, "RPBE": null, "ωB97M-V": null}}, {"celsius": 250, "log10_per_second": {"r²SCAN+rVV10": 11.5, "HSE06-D3(BJ)": 12.0, "rev-vdW-DF2": 11.7, "RPBE": null, "ωB97M-V": null}}, {"celsius": 350, "log10_per_second": {"r²SCAN+rVV10": 11.7, "HSE06-D3(BJ)": 12.1, "rev-vdW-DF2": 11.8, "RPBE": null, "ωB97M-V": null}}]}]}, "notes": ["Where two minima follow each other on the path, the saddle between them wasn't located. They can differ in conformation or in bonding.", "A separate search over sites and conformers found no product of this equation alone that lies more than 0.05 eV below this path's.", "HSE06-D3(BJ)'s values are less sure, since the program warned of the surface before the step, intermediate 1, the saddle and the path's end (dispersion reference change).", "D3's coefficients for Mo switch near these structures, by a step of about 0.15 eV for each such atom, so HSE06-D3(BJ)'s values, and any that build on them, are less sure."], "states": {"about": "All of these are r²SCAN+rVV10's, unless a key names another method. An atom's number is its place in the cell, and a bonded neighbour is any atom within about 1.3 times the sum of the covalent radii, which at a saddle can be a mere contact. Energies count from the surface before the step, with any arriving gas far away. An imaginary wavenumber is from DFT's curvature along a direction that the optimiser's model gave, so its size is a lower limit. A slab's gap and edges are those of the whole thin slab at its k-points, surface states and underside included, so they aren't the material's own. Where a molecule has no bound empty level, its LUMO is a state of its box. The dipole is the whole cell's, and is positive where its positive end is on top.", "in_order": [{"state": "the surface before the step", "is": "a minimum", "lengths_Å": {"O64–Mo55": 1.67}, "bonded_neighbours_Å": {"Mo55": "O64 1.67, O46 1.75, O37 1.93, O43 1.94, O48 2.18, O28 2.40", "O64": "Mo55 1.67"}, "bader_charges_e": {"Mo55": 2.8, "O64": -0.71}, "gap_eV": {"r²SCAN+rVV10": 2.68, "HSE06-D3(BJ)": 3.66}, "band_edges_from_the_vacuum_eV": {"r²SCAN+rVV10": {"highest_filled": -9.24, "lowest_empty": -6.57}, "HSE06-D3(BJ)": {"highest_filled": -9.99, "lowest_empty": -6.33}}, "dipole_e_Å": 0.03}, {"state": "the arriving gas", "is": "a molecule of TiF₄", "lengths_Å": {"Ti73–F77": 1.75}, "bonded_neighbours_Å": {"Ti73": "F75 1.75, F77 1.75, F74 1.75, F76 1.75", "F77": "Ti73 1.75"}, "bader_charges_e": {"Ti73": 2.42, "F77": -0.61}, "homo_lumo_gap_eV": {"r²SCAN+rVV10": 6.94, "HSE06-D3(BJ)": 8.61}}, {"state": "the path's start", "is": "a minimum", "energy_eV": -0.54, "lengths_Å": {"F77–Mo55": 3.45, "Ti73–O64": 2.76, "Ti73–F77": 1.78, "O64–Mo55": 1.67}, "other_bonds_since_the_reactants": "O65–Ti73 formed"}, {"state": "intermediate 1", "is": "a minimum", "energy_eV": -0.54, "lengths_Å": {"F77–Mo55": 3.46, "Ti73–O64": 2.75, "Ti73–F77": 1.78, "O64–Mo55": 1.67}, "bonded_neighbours_Å": {"Mo55": "O64 1.67, O46 1.75, O43 1.93, O37 1.93, O48 2.17, O28 2.38", "O64": "Mo55 1.67", "Ti73": "F75 1.74, F76 1.74, F77 1.78, F74 1.78, O65 2.49", "F77": "Ti73 1.78"}, "bader_charges_e": {"Mo55": 2.81, "O64": -0.74, "Ti73": 2.44, "F77": -0.64, "sum over the atoms from the gas": -0.02}, "gap_eV": {"r²SCAN+rVV10": 2.68, "HSE06-D3(BJ)": 3.66}, "dipole_e_Å": -0.19, "other_bonds_since_the_reactants": "O65–Ti73 formed"}, {"state": "the saddle", "is": "a saddle", "energy_eV": 0.39, "lengths_Å": {"F77–Mo55": 1.93, "Ti73–O64": 1.84, "Ti73–F77": 2.84, "O64–Mo55": 1.85}, "angles_deg": {"Ti73–F77–Mo55": 89, "O64–Mo55–F77": 76, "F77–Ti73–O64": 55, "Mo55–O64–Ti73": 134}, "imaginary_wavenumber_per_cm": 37, "bonded_neighbours_Å": {"Mo55": "O46 1.71, O64 1.85, O37 1.91, O43 2.08, O48 2.16, O28 2.40, F77 1.93", "O64": "Ti73 1.84, Mo55 1.85", "Ti73": "F74 1.74, F75 1.74, F76 1.75, O64 1.84", "F77": "Mo55 1.93"}, "bader_charges_e": {"Mo55": 2.9, "O64": -1.01, "Ti73": 2.4, "F77": -0.64, "sum over the atoms from the gas": -0.02}, "gap_eV": {"r²SCAN+rVV10": 2.67, "HSE06-D3(BJ)": 3.65}, "dipole_e_Å": 0.04}, {"state": "the path's end", "is": "a minimum", "energy_eV": 0.3, "lengths_Å": {"F77–Mo55": 1.89, "Ti73–O64": 1.89, "Ti73–F77": 3.65, "O64–Mo55": 1.81}, "bonded_neighbours_Å": {"Mo55": "O46 1.71, O64 1.81, O37 1.95, O48 2.13, O43 2.16, O28 2.54, F77 1.89", "O64": "Mo55 1.81, Ti73 1.89", "Ti73": "F75 1.74, F74 1.75, F76 1.75, O64 1.89, O70 2.28", "F77": "Mo55 1.89"}, "bader_charges_e": {"Mo55": 2.91, "O64": -1.0, "Ti73": 2.42, "F77": -0.6, "sum over the atoms from the gas": 0.05}, "gap_eV": {"r²SCAN+rVV10": 2.69, "HSE06-D3(BJ)": 3.66}, "dipole_e_Å": -0.07, "other_bonds_since_the_reactants": "O70–Ti73 formed"}]}, "structures": {"about": "Positions in Å of the reacting groups and the atoms that hold them, with the vacuum along +z. The minima and saddles are r²SCAN+rVV10's. The slab is periodic in its plane, so two bonded atoms may be printed a cell apart.", "the path's start": "O28 0.91 0.00 8.19; O37 2.76 -0.01 10.04; O43 -0.93 -0.01 10.04; O46 0.91 2.01 10.35; O48 0.91 -1.89 10.28; Mo55 0.91 0.27 10.55; O64 0.91 0.06 12.21; O65 0.91 4.08 12.21; O70 -2.79 0.12 12.22; Ti73 0.93 2.25 13.89; F74 0.94 0.92 15.02; F75 0.94 3.64 14.95; F76 -0.63 2.13 13.03; F77 2.47 2.13 13.01", "the saddle": "O28 0.92 0.00 8.24; O37 2.78 -0.06 9.98; O43 -0.94 -0.01 9.94; O46 0.75 1.92 10.21; O48 0.93 -1.84 10.23; Mo55 1.01 0.28 10.62; O64 0.15 -0.29 12.16; O65 0.92 3.93 12.17; O70 -2.63 0.15 12.18; Ti73 0.03 0.39 13.87; F74 -1.11 -0.60 14.75; F75 1.53 0.31 14.76; F76 -0.56 2.03 13.76; F77 2.12 0.96 12.05", "the path's end": "O28 0.92 -0.01 8.20; O37 2.80 -0.08 9.98; O43 -0.95 0.01 9.92; O46 0.78 1.90 10.23; O48 0.92 -1.81 10.32; Mo55 1.03 0.28 10.72; O64 0.07 -0.10 12.21; O65 0.88 3.91 12.17; O70 -2.53 0.09 12.16; Ti73 -0.93 0.21 13.78; F74 -1.83 -1.13 14.45; F75 0.43 0.30 14.88; F76 -1.62 1.81 13.98; F77 2.22 0.88 12.07"}, "notes_on_the_results": {"doubts": ["Another proposed path, which might be lower, came to nothing in DFT. The path has a hump, at which no saddle was found."]}, "run_times": ["search for a molecule's low forms with the learned potential OrbMol-v2 (5 atoms): 13 s on 8 vCPUs (Intel Xeon).", "search for the step's paths with the learned potential PET-MAD and D3(BJ) (77 atoms): 4,811 s on 16 vCPUs (AMD EPYC).", "r²SCAN+rVV10 relaxation, with the learned potential PET-MAD choosing the steps, 10 runs (72 to 77 atoms): 46 to 646 s each on 16 vCPUs (AMD EPYC, Intel Xeon).", "r²SCAN+rVV10 single point, with a search for lower electronic states, 14 runs (72 to 77 atoms): 48 to 202 s each on 16 vCPUs (AMD EPYC, Intel Xeon).", "r²SCAN+rVV10 relaxation of a molecule in the DFT code, with the learned potential PET-MAD choosing the steps (5 atoms): 21 s on 8 vCPUs (AMD EPYC).", "r²SCAN+rVV10 single point of a molecule in the DFT code, with a search for lower electronic states (5 atoms): 24 s on 8 vCPUs (AMD EPYC).", "r²SCAN+rVV10 search for saddles and their ends in the DFT code, with the learned potential PET-MAD choosing the steps (77 atoms): 4,318 s on 16 vCPUs (AMD EPYC).", "search for the lowest product with the learned potential PET-MAD and D3(BJ) (77 atoms): 300 s on 16 vCPUs (Intel Xeon).", "rev-vdW-DF2 single point of a molecule in the DFT code, with a search for lower electronic states (5 atoms): 14 s on 8 vCPUs (AMD EPYC).", "RPBE single point of a molecule in the DFT code, with a search for lower electronic states (5 atoms): 9 s on 8 vCPUs (AMD EPYC).", "HSE06-D3(BJ) single point of a molecule in the DFT code, with a search for lower electronic states (5 atoms): 20 s on 8 vCPUs (AMD EPYC).", "ωB97M-V single point of a molecule in the DFT code, with a search for lower electronic states (5 atoms): 39 s on 8 vCPUs (AMD EPYC).", "rev-vdW-DF2 single point, with a search for lower electronic states (72 atoms): 43 s on 16 vCPUs (AMD EPYC).", "RPBE single point, with a search for lower electronic states (72 atoms): 26 s on 16 vCPUs (AMD EPYC).", "HSE06-D3(BJ) single point, with a search for lower electronic states (72 atoms): 15 s on one H200.", "ωB97M-V single point, with a search for lower electronic states (72 atoms): 29 s on one H100.", "rev-vdW-DF2 single points on 3 structures in the DFT code, with a search for lower electronic states (77 atoms): 129 s on 16 vCPUs (AMD EPYC).", "RPBE single points on 3 structures in the DFT code, with a search for lower electronic states (77 atoms): 71 s on 16 vCPUs (AMD EPYC).", "HSE06-D3(BJ) single points on 3 structures in the DFT code, with a search for lower electronic states (77 atoms): 38 s on one H200.", "ωB97M-V single points on 3 structures in the DFT code, with a search for lower electronic states (77 atoms): 75 s on one H200.", "r²SCAN+rVV10 force constants by finite differences in the DFT code, 4 runs (72 to 77 atoms): 285 to 611 s each on 16 vCPUs (AMD EPYC).", "r²SCAN+rVV10 force constants by finite differences in the DFT code (5 atoms): 76 s on 8 vCPUs (AMD EPYC)."]}